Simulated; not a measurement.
{"formula": "PtCu", "space_group": "R-3m", "property": "lattice thermal conductivity", "of": {"temperature_K": 300}, "method": {"name": "the phonons' Boltzmann equation with three-phonon, four-phonon and isotope scattering but none by electrons, and wave-like tunnelling between branches, on forces from r²SCAN", "program": "The DFT code, phono3py 4.13 and FourPhonon 1.3, with our own scripts for the force constants", "known_error": "In our test on six metals, against the lattice's part in published calculations that have the electrons' scattering, three came within 15% and three were about 2 to 4 times too high, and four carbides and nitrides that we checked for their high values were 4 to 9 times too high."}, "notes": ["The conductivity is a mean over directions, for the perfect lattice as it is at 0 K, whether or not that survives to this temperature.", "The force constants were fitted to the forces in 86 randomly displaced supercells, without the long-range forces of Born charges, which need a gap.", "In r²SCAN the crystal has no gap, or one of under 0.1 eV. Heat that electrons carry, which is most of a good metal's, is left out, and so is their scattering of phonons. In our test, InAs, InSb and black phosphorus, whose calculated gaps are under 0.1 eV, came within 13% of their measured conductivities. Cu, TiC and θ-TaN came within 15% of the lattice's part in published calculations that have that scattering, but W was 4 times as high. Al was about 2 to 3.5 times as high as published even without it.", "The strongest bonds set the cubic forces' share, which says little of a loosely held atom.", "The carriers' medians are weighted by the heat that each mode carries, and that of the free path needn't be the product of the other two. These medians follow whichever modes still carry the heat, so more scattering can raise them.", "Branches are counted from the lowest at each wavevector.", "The phonons' mesh has 10,935 wavevectors, and a listed mode's share of the heat is that of all its equivalent wavevectors together. The modes nearest Γ also stand for the longer waves that the mesh misses, so their shares, and those of the lowest frequencies, depend on the mesh.", "Tunnelling between branches is in the conductivity, and is left out of the shares of the heat and of the medians. Tunnelling isn't calculated again for any figure in grains, with one isotope or without four-phonon scattering.", "The grains' walls are taken to scatter every phonon.", "The heat capacity and the diffusivity too are the vibrations' alone.", "The supercells' electrons are smeared by 0.2 eV, which weakens any anomaly that comes from the Fermi surface.", "Wavevectors q are in the reciprocal axes of the conventional cell.", "The values leave out spin–orbit coupling."], "caution": "The crystal's structure or ground state is in some doubt; see the notes after the results.", "values": {"conductivity_W_per_m_K": 6.0, "conductivity_by_axis_W_per_m_K": {"a": 6.6, "b": 6.6, "c": 4.6}, "isotopically_pure_conductivity_W_per_m_K": 6.0, "conductivity_in_100_nm_grains_W_per_m_K": 4.6, "lattice_thermal_diffusivity_mm2_per_s": 2.0, "isochoric_heat_capacity_MJ_per_m3_K": 2.92, "heat_carriers": {"median_free_path_nm": 12, "median_speed_km_per_s": 2.1, "median_lifetime_ps": 4.7, "percent_of_heat_capacity_that_carries_half_the_heat": 3.1}, "frequency_below_which_heat_is_carried_cm-1": {"50%": 75, "90%": 141}, "percent_of_heat_by_frequency_cm-1": {"0 to 20": 7, "20 to 40": 18, "40 to 60": 15, "60 to 80": 13, "80 to 100": 13, "100 to 120": 14, "120 to 140": 10, "140 to 160": 6, "over 160": 4}, "percent_of_heat_by_branch": {"1": 21, "2": 29, "3": 34, "4": 8, "5": 7, "6": 0}, "modes_that_carry_the_most_heat": [{"branch": 3, "at": "q = (1/27, 0, 0)", "equivalent_wavevectors": 6, "frequency_cm-1": 24, "speed_km_per_s": 4.7, "lifetime_ps": 66, "percent_of_heat": 3.7}, {"branch": 3, "at": "q = (1/27, 0, 1/5)", "equivalent_wavevectors": 6, "frequency_cm-1": 31, "speed_km_per_s": 4.1, "lifetime_ps": 64, "percent_of_heat": 2.5}, {"branch": 2, "at": "q = (1/27, 0, 0)", "equivalent_wavevectors": 6, "frequency_cm-1": 13, "speed_km_per_s": 2.5, "lifetime_ps": 87, "percent_of_heat": 1.4}, {"branch": 3, "at": "q = (0, 1/27, 1/5)", "equivalent_wavevectors": 6, "frequency_cm-1": 33, "speed_km_per_s": 4.4, "lifetime_ps": 31, "percent_of_heat": 1.4}, {"branch": 1, "at": "q = (1/27, 0, 0)", "equivalent_wavevectors": 6, "frequency_cm-1": 10, "speed_km_per_s": 2.0, "lifetime_ps": 130, "percent_of_heat": 1.4}, {"branch": 3, "at": "q = (0, 0, 1/5)", "equivalent_wavevectors": 2, "frequency_cm-1": 24, "speed_km_per_s": 4.5, "lifetime_ps": 65, "percent_of_heat": 1.3}, {"branch": 3, "at": "q = (1/27, 1/27, 1/5)", "equivalent_wavevectors": 12, "frequency_cm-1": 46, "speed_km_per_s": 4.4, "lifetime_ps": 14, "percent_of_heat": 1.0}, {"branch": 1, "at": "q = (1/27, 0, 1/5)", "equivalent_wavevectors": 6, "frequency_cm-1": 18, "speed_km_per_s": 2.6, "lifetime_ps": 57, "percent_of_heat": 0.9}], "heat_capacity_weighted_anharmonic_linewidth_percent_of_frequency": 2.8, "cubic_forces_at_classical_thermal_displacements_percent_of_harmonic": 18, "four_phonon_percent_of_heat_carrying_phonons_scattering": 10, "tunnelling_percent_of_conductivity": 1}, "structure": {"cell": {"a": 2.72, "c": 12.748}, "sites": [["Pt", "3a", 0, 0, 0], ["Cu", "3b", 0, 0, 0.5]], "relaxed_in": "r²SCAN", "starting_structure": "a calculated one from the Materials Project"}, "ground_state": {"method": "r²SCAN", "program": "dft", "energy_above_hull_meV_per_atom": 0, "magnetic_order": "none"}, "notes_on_the_results": {"notes": ["The conductivity would be 12% higher without four-phonon scattering, and 3% lower in the relaxation-time approximation.", "Our own correction for the longest sound waves, which phono3py's mesh samples poorly, gives 6% of the conductivity.", "A separate calculation of its harmonic spectrum, by frozen waves, found no imaginary mode at its own wavevectors.", "The remaining notes are on the crystal's structure and ground state.", "Learned potentials relaxed some other structures of this formula and put them higher, and DFT didn't calculate them, so one may still be lower."]}, "run_times": {"this_property": ["Drawing of randomly displaced supercells: 1 s on 4 vCPUs (Intel Xeon).", "r²SCAN single point, 88 runs: from 15 s (18 atoms, 72 k-points) to 3.0 min (30 atoms, 128 k-points) on 16 vCPUs, summing to 63 min.", "r²SCAN single point, 2 runs (16 atoms, 81 k-points): 32 to 33 s each on 4 vCPUs (AMD EPYC).", "phono3py and FourPhonon, phonon Boltzmann transport with three-phonon scattering and randomly sampled four-phonon processes, after a fit of force constants to given forces (2 atoms, 10,935 three-phonon q-points): 8.4 min on 16 vCPUs (AMD EPYC).", "Together these used 19 vCPU-hours."]}}